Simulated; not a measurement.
{"formula": "Ba2Au7Al12", "space_group": "P-6", "property": "Bader charges", "method": {"name": "r²SCAN, with Bader's analysis of the density", "program": "our DFT code", "known_error": "In our tests on over 100 crystals, our DFT code's and VASP's mean charges of an element differed by 0.01 e in the median, and by about 0.3 e at most, in perchlorates, where our DFT code's match a calculation with all the electrons."}, "notes": ["Sites are numbered by element in the order of the structure's list, and are given only where an element's atoms differ by 0.05 e or more.", "A Bader charge is not an oxidation state: in a salt it's usually smaller, and in an alloy it also counts how the atoms share the space.", "Our own script averages the atoms' charges, and gives any maximum of the density on a bond between two like atoms of a non-metal or metalloid to those atoms.", "Electrons between the atoms, as in an electride, count as an atom's unless the density has a maximum there.", "The values leave out spin–orbit coupling."], "structure": {"cell": {"a": 10.492, "c": 4.231}, "sites": [["Ba", "1a", 0, 0, 0], ["Ba", "1d", "1/3", "2/3", 0.5], ["Au", "1e", "2/3", "1/3", 0], ["Au", "3j", 0.0544, 0.4374, 0], ["Au", "3k", 0.2655, 0.2399, 0.5], ["Al", "3j", 0.1077, 0.7171, 0], ["Al", "3j", 0.3829, 0.1896, 0], ["Al", "3k", 0.0328, 0.2771, 0.5], ["Al", "3k", 0.5452, 0.4307, 0.5]], "relaxed_in": "r²SCAN", "starting_structure": "a calculated one from the Alexandria database"}, "values": {"mean_charges_e": {"Ba": 1.2, "Au": -3.0, "Al": 1.55}, "charges_of_unlike_sites_e": {"Au1": -2.68, "Au2": -2.79, "Au3": -3.33, "Al1": 1.57, "Al2": 1.75, "Al3": 1.49, "Al4": 1.41}, "mean_basin_volumes_Å3": {"Ba": 24.3, "Au": 34.2, "Al": 9.6}}, "ground_state": {"method": "r²SCAN", "program": "our DFT code", "energy_above_hull_meV_per_atom": 67, "magnetic_order": "none"}, "run_times": {"this_property": ["Our DFT code, r²SCAN single point with Bader charges (21 atoms, 300 k-points): 29 s on 16 vCPUs (AMD EPYC)."]}}